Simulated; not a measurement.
{"formula": "Ba3BiO6", "space_group": "R-3", "property": "magnetic ordering temperature, exchange couplings and magnons", "method": {"name": "r²SCAN linear response, with a classical Monte Carlo", "program": "The DFT code and UppASD 6.0.2"}, "notes": ["These values belong to the calculated collinear order, which may well not be the real one, and another order would have others.", "The spins are turned slightly, with all the electrons free to relax, and the energy is mapped on E = −Σ J e·e over pairs of unit vectors, so a positive J favours parallel spins.", "The Curie–Weiss temperature is much rougher than an ordering temperature, and can have the wrong sign where couplings compete.", "A coupling's neighbours are the number of such pairs that an atom of its first site has, on average.", "The values leave out spin–orbit coupling.", "The remaining notes are on the crystal's structure and ground state.", "r²SCAN can give a metal moments that are too large, or that the real one lacks, and can choose the wrong order."], "caution": "Some of these results are doubtful; see the notes after them.", "values": {"curie_temperature_K": 80, "mean_field_temperature_K": 108, "curie_weiss_temperature_K": 108, "model_keeps_the_order": true, "magnon_bandwidth_meV": 497, "spin_wave_stiffness_meV_Å2": 733, "exchange_stiffness_pJ_per_m": 1.6, "mean_spins_with_what_they_induce_μB": {"O": 0.17}, "chief_couplings": [{"pair": "O–O", "distance_Å": 2.96, "neighbours": 2, "J_meV": 3.44}, {"pair": "O–O", "distance_Å": 3.0, "neighbours": 2, "J_meV": 2.0}, {"pair": "O–O", "distance_Å": 3.42, "neighbours": 2, "J_meV": 0.61}, {"pair": "O–O", "distance_Å": 3.53, "neighbours": 1, "J_meV": 0.57}, {"pair": "O–O", "distance_Å": 3.89, "neighbours": 2, "J_meV": 0.06}, {"pair": "O–O", "distance_Å": 4.02, "neighbours": 1, "J_meV": 0.31}, {"pair": "O–O", "distance_Å": 4.21, "neighbours": 1, "J_meV": 7.1}, {"pair": "O–O", "distance_Å": 4.59, "neighbours": 2, "J_meV": 1.11}, {"pair": "O–O", "distance_Å": 5.07, "neighbours": 2, "J_meV": 0.69}, {"pair": "O–O", "distance_Å": 5.19, "neighbours": 1, "J_meV": 3.12}]}, "structure": {"cell": {"a": 6.506, "c": 15.133}, "sites": [["Ba", "3a", 0, 0, 0], ["Ba", "6c", 0, 0, 0.2622], ["Bi", "3b", 0, 0, 0.5], ["O", "18f", 0.0469, 0.2829, 0.5813]], "relaxed_in": "r²SCAN", "starting_structure": "a calculated one from the Alexandria database"}, "ground_state": {"method": "r²SCAN", "program": "dft", "energy_above_hull_meV_per_atom": 82, "magnetic_order": "ferromagnetic", "kind_of_order_is_decided_in_this_method": false}, "notes_on_the_results": {"notes": ["No d or f shell in it has a moment of over 0.25 μB, so the model takes the atoms with the largest moments for its spins. Such moments needn't act as rigid spins, so its temperatures may be far off.", "An oxide or a halide without a gap is often a false metal, whose couplings can be far from the real crystal's.", "In this calculation it is a metal.", "All of one atom's couplings add up to: O +27.9 meV. The model fades them out between 12 and 24 Å, and each sum is of the faded ones, though the chief couplings are given whole.", "In the model this order is stable against every small turn, so no spiral, canting or other order lies lower.", "Moments this small change their size as they turn, which the model leaves out, so the temperatures may be wrong by a factor of two or more.", "The magnons are from linear spin-wave theory without anisotropy. The higher magnons would be broadened by the electrons' spin flips. The model holds these small moments at a fixed size, so its magnons may be far off.", "The response is on a k-mesh of 512 points, with a smearing of 0.1 eV.", "A metal's distant couplings converge slowly. In our test on 142 metals of up to 16 atoms, by the force theorem, a k-mesh 1.5 times as fine, with the couplings faded out by 36 Å, changed the mean-field temperature by a median 1%. It changed those stiffnesses and magnon speeds that we would give as values by a median 3%, and one in ten by over 14%, and it reversed the order's stability against small turns in 9 of the metals.", "The remaining notes are on the crystal's structure and ground state.", "Another structure of this formula, one from Alexandria in space group P2_1/c, lies 12 meV per atom below the crystal.", "The crystal's carriers and moments are those of holes in its anions' p bands. A functional without exact exchange spreads such holes too far, and so can a hybrid on the same symmetric structure. A real crystal would probably trap them, on single anions or in bonds between two, and not be a magnetic metal."]}, "run_times": {"this_property": ["r²SCAN single point (10 atoms, 80 k-points, spin-polarised, light settings): 9 s on 4 vCPUs (Intel Xeon).", "r²SCAN single point with exchange couplings (10 atoms, 8×8×8 k-mesh, spin-polarised): 9.1 min on 8 vCPUs (Intel Xeon).", "UppASD, classical Heisenberg Monte Carlo temperature scan with the model's ground state and spin waves (6 spins and 5,652 couplings per cell, supercells of some thousands of spins): 8.0 min on 2 vCPUs (AMD EPYC).", "Together these used 89 vCPU-minutes."]}}